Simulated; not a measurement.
{"formula": "HoAu2", "space_group": "I4/mmm", "property": "plasma frequency and Fermi velocity", "method": {"name": "r²SCAN", "program": "Our DFT code and BoltzTraP2 26.3.1", "known_error": "In our tests on 28 metals, its plasma frequencies missed the measured ones by 13% in the median and were mostly too high, most of all in the magnets Fe and FeSn, at 1.7 and 2.6 times the measured."}, "notes": ["BoltzTraP2 interpolated the bands from 330 irreducible k-points. The sums over the Fermi surface are at 300 K, without spin–orbit coupling. The plasma frequency is Drude's, unscreened. All electrons are taken to have one mean free path λ, which isn't calculated. Correlations that make electrons heavier are left out.", "The remaining notes are on the crystal's structure and ground state.", "Ho is calculated as trivalent, with its 4f electrons held in the core, so their moment and levels are left out. Its PAW file is pslibrary's, regenerated with an added f projector that was set by agreement with VASP.", "The ground state's values with spin–orbit coupling are our DFT code's without it, plus the changes that VASP finds in r²SCAN, since our DFT code can't add it with our PAW files that hold 4f electrons in the core."], "values": {"plasma_frequency_eV": 5.16, "rms_fermi_velocity_1e5_m_per_s": 7.96, "resistivity_times_mean_free_path_1e-16_ohm_m2": 15.5, "lowest_plasma_frequency_eV": 5.06, "highest_plasma_frequency_eV": 5.35, "resistivity_times_mean_free_path_along_best_axis_1e-16_ohm_m2": 13.6, "resistivity_times_mean_free_path_along_worst_axis_1e-16_ohm_m2": 16.6}, "structure": {"cell": {"a": 3.701, "c": 8.955}, "sites": [["Ho", "2a", 0, 0, 0], ["Au", "4e", 0, 0, 0.3352]], "relaxed_in": "r²SCAN", "starting_structure": "a measured one from the Crystallography Open Database"}, "ground_state": {"method": "r²SCAN", "program": "our DFT code", "energy_above_hull_meV_per_atom": 0, "magnetic_order_without_4f_moments": "none"}, "notes_on_the_results": {"notes": ["The plasma frequency is 5.06 eV in the ab plane and 5.35 along c, with a root mean square of 5.16.", "The resistivity times λ is 16.6 × 10⁻¹⁶ Ω m² in the ab plane and 13.6 along c, with a harmonic mean of 15.5."]}, "run_times": {"this_property": ["Our DFT code, r²SCAN single point with band energies, 3 runs (3 atoms, 864 k-points): from 8 s (bands at 117 k-points) to 12 s (bands at 320 k-points) on 4 vCPUs (AMD EPYC), summing to 30 s.", "BoltzTraP2, band interpolation and Boltzmann transport, 2 runs (3 atoms, 3 bands): 9 s (117 irreducible k-points) and 11 s (330 irreducible k-points) on 4 vCPUs (Intel Xeon).", "Together these used 3.3 vCPU-minutes."]}}